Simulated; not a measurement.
{"formula": "SrCoZn", "space_group": "Imma", "property": "electric field gradients and quadrupole couplings", "method": {"name": "r²SCAN", "program": "dft", "known_error": "In our tests on 74 crystals, none a known magnet or with a U, 83 quadrupole couplings lay typically 10% from the measured ones, but small ones can be far off, and in four salts with nearly degenerate d orbitals Fe's Mössbauer splittings were mostly 1.6 to 3 times too large."}, "notes": ["The gradients are for atoms at rest. Vzz is the tensor's principal value of largest size. A coupling is the size of eQVzz/h, for the isotope's tabulated quadrupole moment Q (Stone, IAEA, INDC(NDS)-0833, 2021).", "The gradients are those of the magnetic state, whose order, uneven filling of the orbitals or slight distortion can give a site a gradient or an asymmetry that the structure's symmetry forbids. Where it makes a site's atoms differ, the largest is given. An NQR line leaves out the hyperfine field of that order, which would split it.", "The remaining notes are on the crystal's structure and ground state.", "r²SCAN puts the magnetic metals Cr, Fe and Co too low in energy beside many of their compounds, so one that has been made can seem unstable, most of all where that element is among its competing phases.", "r²SCAN can give a metal moments that are too large, or that the real one lacks, and can choose the wrong order."], "caution": "Some of these results are doubtful; see the notes after them.", "structure": {"cell": {"a": 5.283, "b": 5.59, "c": 8.099}, "sites": [["Sr", "4e", 0, 0.25, 0.6232], ["Co", "4c", 0.25, 0.25, 0.25], ["Zn", "4a", 0, 0, 0]], "relaxed_in": "r²SCAN", "starting_structure": "a guess, made by putting other elements into a known structure and scaling its cell"}, "values": {"sites": {"Sr": {"Vzz_1e21_V_per_m2": 3.84, "asymmetry": 0.74, "isotope": "87Sr", "quadrupole_coupling_size_MHz": 28.3, "highest_NQR_line_MHz": 4.5}, "Co": {"Vzz_1e21_V_per_m2": 2.94, "asymmetry": 0.81, "Vzz_axis": "along a (towards a neighbouring Co)", "isotope": "59Co", "quadrupole_coupling_size_MHz": 29.9, "highest_NQR_line_MHz": 5.96}, "Zn": {"Vzz_1e21_V_per_m2": -6.6, "asymmetry": 0.33, "isotope": "67Zn", "quadrupole_coupling_size_MHz": 19.5, "highest_NQR_line_MHz": 5.72}}}, "ground_state": {"method": "r²SCAN", "program": "dft", "energy_above_hull_meV_per_atom": 298, "magnetic_order": "ferromagnetic"}, "notes_on_the_results": {"notes": ["By Löwdin's projections, Co's d orbitals hold 7.84 electrons, and dxy + dx²−y² − (dxz + dyz)/2 − dz² is +0.22, with z along the axis of Vzz. These counts move charge from anions to cations, so they compare only between sites with like neighbours, and to about 0.03 electron. A positive imbalance makes Vzz more positive, but uneven p orbitals, which aren't counted, often outweigh it.", "At Sr and Zn, a coarser mesh of k-points may change the gradient by up to a quarter, or by 0.04 × 10²¹ V/m² where it is small.", "Where the asymmetry is near 1, Vzz's sign and axis say little."]}, "run_times": {"this_property": ["r²SCAN single point with electric field gradients, 2 runs (6 atoms, spin-polarised): 36 s (1,536 k-points) and 77 s (3,200 k-points) on 16 vCPUs (AMD EPYC).", "r²SCAN single point (6 atoms, 1,024 k-points, spin-polarised): 26 s on 16 vCPUs (AMD EPYC).", "Together these used 37 vCPU-minutes."]}}